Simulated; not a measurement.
{"formula": "Fe2NiP", "space_group": "I-4", "property": "magnetic moments under pressure", "method": {"name": "r²SCAN, from cells of slightly less and more volume with the shape and atoms relaxed, at 0 K", "program": "dft", "known_error": "In our tests of r²SCAN on three strongly magnetic metals, the net moment's fall with pressure was within 12% of the measured one in two of them, but three times too small in YFe₂, and in 29 crystals whose d ln m/d ln V was 1 or more, another meta-GGA found no magnetic order in half, and typically differed by a factor of two in the rest."}, "notes": ["The remaining notes are on the crystal's structure and ground state.", "r²SCAN puts the magnetic metals Cr, Fe and Co too low in energy beside many of their compounds, so one that has been made can seem unstable, most of all where that element is among its competing phases.", "r²SCAN can give a metal moments that are too large, or that the real one lacks, and can choose the wrong order."], "values": {"log_moment_slope_with_log_volume": 0.89, "hydrostatic_bulk_modulus_GPa": 182}, "structure": {"cell": {"a": 8.988, "c": 4.404}, "sites": [["Fe", "8g", 0.0304, 0.1411, 0.2336], ["Fe", "8g", 0.0759, 0.6093, 0.0271], ["Ni", "8g", 0.1718, 0.7206, 0.5092], ["P", "8g", 0.0471, 0.2087, 0.7335]], "relaxed_in": "r²SCAN", "starting_structure": "a calculated one from the Materials Project"}, "ground_state": {"method": "r²SCAN", "program": "dft", "energy_above_hull_meV_per_atom": 19, "magnetic_order": "ferromagnetic"}, "notes_on_the_results": {"notes": ["With 2% less and more volume (steps of 0.02 in ln V), and the shape and atoms relaxed, in the same magnetic order, the pressure changes by +3.81 and −3.45 GPa, which is a bulk modulus of 182 GPa. Each 1% of volume changes a by 0.32% and c by 0.36%.", "The integral of the spin density's size, which is 1.38 μB per atom, changes by −1.79% when squeezed and by +1.76% when stretched, so d ln m/d ln V is 0.89. The net moment changes by −0.083 and +0.081 μB per formula unit."]}, "run_times": {"this_property": ["r²SCAN relaxation in a fixed cell, 5 runs (16 atoms, 648 k-points, spin-polarised): from 72 s (2 steps) to 2.6 min (4 steps) on 16 vCPUs (AMD EPYC), summing to 10 min."]}}